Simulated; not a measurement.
{"property": "cleavage", "host": "Pb", "host_structure": "fcc", "plane": "(1 0 0)", "series": ["The cleavage of fcc Pb", "The cleavage of fcc crystals on (1 0 0)"], "definition": "The work of separation is the energy to part the crystal at a cut, per unit area, and so is the sum of the two new faces' energies. The rigid one moves the two sides apart with no atom relaxed, and the traction is its slope with the opening. The cut is the one with the lowest relaxed work that was found in the plane's own cell, and the lowest work also counts any wider cell that was searched. Griffith's toughness is the stress intensity at which a sharp mode-I crack on this plane releases the lowest work, by anisotropic elasticity in plane strain. It is given as a range over the directions of the crack's front. It leaves out lattice trapping and plastic flow, so a ductile metal's real toughness is far higher. The z axis is the plane's normal, so a slab's upper face is (1 0 0).", "method": "r²SCAN in VASP 6.6.1 (a patched build), on 7 atoms that are 17.5 Å thick, in a cell of 3.53 × 3.53 Å, with about 12.5 Å of vacuum once they're apart. The learned potential PET-MAD ranked 1 cut of the plane's own cell, and searched the lowest for other forms, in 32 relaxations from shakes and bursts of heat. It searched 2 doubled cells and the 2×2 one likewise, for reconstructions and stepped cuts, in 271 more. r²SCAN then relaxed the starts that are listed, and every value and structure here is DFT's. No atom was added or removed, and a reconstruction of a longer period would be missed. Proposed forms in which a layer peels off, or a whole dense plane of a clean face slides onto other sites, were left out, since in a metastable crystal they begin another phase. The slab's middle, with 1 of its atoms, was held as in the crystal. The rest was relaxed on 162 k-points, and the energy is on 484 k-points, with Methfessel–Paxton smearing of 0.4 eV and, where its faces differ, a dipole correction. A relaxation had that only if the slab has a gap and its two vacuum levels differ by over 1 eV. The closed cell has the same points in the plane, and its cut was opened by lengthening its third vector, with fewer points along that as it opens, which can move the curve's tail by up to 3% of the work. All values are from plane waves to 600 eV and the PAW dataset Pb_d_GW. Stresses were corrected for the basis's Pulay stress. The clean cells were run without spin. PBEsol, RPBE and r²SCAN+rVV10 repeated the key energies, and the traction at r²SCAN's peak, as single points on its structures, strained to their own lattices, but for r²SCAN+rVV10, which is on r²SCAN's. The other functionals had the starting moments of r²SCAN's magnetic states, and tried no others. Bader's charges are from critic2. Neighbours are listed out to 4.31 Å, or to 1.22 times the nearest one's distance if that is more, and gaps are those on the k-mesh. There is no spin–orbit coupling, zero-point motion or temperature.", "known_errors": "The main method missed its check against published measurements, most of them taken from abstracts or at second hand: Griffith's toughness was off by 64% (1.3 MPa√m) at the median of 12 measured planes of metallic crystals, and too low in 9, as plastic flow adds to the real one, and the order was right in 60% of the pairs whose measurements differ by over 30%. The plane of lowest toughness was one that is seen to cleave most readily in 36 of 47 crystals. In a sample of planes, a finer k-mesh or a thicker slab moved the work by under 1%, but by 3% where a face reconstructs deeply. Single points in a second code, our DFT code, on the same structures gave most works within 2%, and all within about 4%. With dispersion a slab still attracts its images: twice the vacuum raised such functionals' works by up to 0.013 J/m², which is 3% of a layered crystal's. A harder search of the wider cells was then added wherever a wider form competes, except in metallic elements, but such a plane may have a still lower one. The traction is that of the cut of the lowest rigid work, and on the learned potential another cut's peak is over 10% lower in 4% of planes.", "rigid_work_of_separation_J_per_m2": {"r2SCAN": 0.807, "PBEsol": 0.952, "RPBE": 0.56, "r2SCAN+rVV10": 1.126}, "relaxed_work_of_separation_J_per_m2": {"r2SCAN": 0.713, "PBEsol": 0.906, "RPBE": 0.486, "r2SCAN+rVV10": 1.03}, "agreement_on_the_lowest_work": "The methods span 0.544 J/m², or 69% of their mean size.", "peak_traction_GPa": {"r2SCAN": 4.41, "PBEsol": 5.52, "RPBE": 3.68, "r2SCAN+rVV10": 5.27}, "agreement_on_the_traction": "The methods span 1.84 GPa, or 39% of their mean size.", "opening_at_the_peak_r2SCAN_ang": 0.72, "Griffith_toughness_r2SCAN_MPa_sqrt_m": [0.15, 0.161], "stiffness_along_the_normal_r2SCAN_GPa": 52, "cut": {"bonds_broken_in_the_cell": "4 Pb–Pb of 3.53 Å", "outermost_atoms": "1 Pb on both faces", "gap_between_its_atomic_planes_ang": 2.5, "bonds_broken_per_nm2": 32.1, "rigid_work_per_broken_bond_r2SCAN_eV": 0.16}, "perfect_crystal_r2SCAN": {"space_group": "Fm-3m (225)", "conventional_cell_to_which_the_indices_refer": {"a_ang": 4.995}, "atoms": [{"element": "Pb", "neighbours_ang": "12 Pb at 3.532", "bader_charge_e": 0.0}]}, "rigid_opening_r2SCAN": {"columns": ["opening_ang", "energy_J_per_m2", "traction_GPa"], "rows": ["0 | 0.0 | 0.01", "0.15 | 0.016 | 1.98", "0.3 | 0.055 | 3.22", "0.45 | 0.11 | 3.98", "0.6 | 0.173 | 4.33", "0.72 | 0.225 | 4.41", "0.8 | 0.261 | 4.37", "1.05 | 0.367 | 4.01", "1.4 | 0.495 | 3.18", "1.9 | 0.624 | 2.04", "2.6 | 0.726 | 0.98", "3.6 | 0.784 | 0.3", "apart | 0.807 | –"]}, "starts_on_the_coarser_mesh_r2SCAN": [{"start": "the rigid cut", "work_J_per_m2": 0.71, "ended": "as the one given"}, {"start": "a shake of the best", "work_J_per_m2": 0.71}], "relaxed_slab_r2SCAN": {"work_function_eV": 3.87, "outermost_atoms_of_either_face": [{"element": "Pb", "depth_ang": 0.0, "moved_outwards_ang": -0.09, "moved_sideways_ang": 0.0, "neighbours_ang": "4 Pb at 3.398, 4 Pb at 3.532", "bader_charge_e": 0.01}, {"element": "Pb", "depth_ang": 2.3, "moved_outwards_ang": 0.1, "moved_sideways_ang": 0.0, "neighbours_ang": "4 Pb at 3.398, 4 Pb at 3.532, 4 Pb at 3.628", "bader_charge_e": -0.03}], "structure": {"cell_ang": [[3.532, 0.0, 0.0], [0.0, 3.532, 0.0], [0.0, 0.0, 27.5]], "atoms_ang": ["Pb 1.766 1.766 6.341", "Pb 3.532 3.532 8.645", "Pb 5.298 5.298 11.277", "Pb 7.064 7.064 13.743", "Pb 8.830 8.830 16.208", "Pb 10.596 10.596 18.840", "Pb 12.362 12.362 21.144"]}}, "run_times": ["r²SCAN relaxation of the crystal, in VASP (1 atoms): 318 s on 16 vCPUs (AMD EPYC).", "a search of cuts and their faces on the learned potential PET-MAD (7 atoms): 64 s on 16 vCPUs (Intel Xeon).", "r²SCAN relaxation of a slab, in VASP (7 atoms): 479 s on 16 vCPUs (AMD EPYC).", "r²SCAN relaxation of a slab, from a shake, in VASP (7 atoms): 993 s on 16 vCPUs (AMD EPYC).", "r²SCAN single point of the closed cell, in VASP (7 atoms): 1,592 s on 16 vCPUs (AMD EPYC).", "r²SCAN single point of a slab, in VASP, 2 runs (7 atoms): 743 to 758 s each on 16 vCPUs (AMD EPYC, Intel Xeon).", "r²SCAN single point of a partly opened cut, in VASP, 11 runs (7 atoms): 801 to 1,562 s each on 16 vCPUs (AMD EPYC, Intel Xeon).", "PBEsol relaxation of the crystal, in VASP (1 atoms): 59 s on 16 vCPUs (Intel Xeon).", "PBEsol single point of the closed cell, in VASP (7 atoms): 412 s on 16 vCPUs (AMD EPYC).", "PBEsol single point of a slab, in VASP, 2 runs (7 atoms): 296 to 320 s each on 16 vCPUs (AMD EPYC).", "PBEsol single point of a partly opened cut, in VASP (7 atoms): 572 s on 16 vCPUs (AMD EPYC).", "RPBE relaxation of the crystal, in VASP (1 atoms): 48 s on 16 vCPUs (AMD EPYC).", "RPBE single point of the closed cell, in VASP (7 atoms): 567 s on 16 vCPUs (Intel Xeon).", "RPBE single point of a slab, in VASP, 2 runs (7 atoms): 362 to 364 s each on 16 vCPUs (AMD EPYC).", "RPBE single point of a partly opened cut, in VASP (7 atoms): 434 s on 16 vCPUs (AMD EPYC).", "r²SCAN+rVV10 single point of the closed cell, in VASP (7 atoms): 910 s on 16 vCPUs (AMD EPYC).", "r²SCAN+rVV10 single point of a slab, in VASP, 2 runs (7 atoms): 738 to 742 s each on 16 vCPUs (AMD EPYC, Intel Xeon).", "r²SCAN+rVV10 single point of a partly opened cut, in VASP (7 atoms): 1,524 s on 16 vCPUs (AMD EPYC).", "a search of faces in a wider cell on the learned potential PET-MAD, 3 runs (14 to 28 atoms): 65 to 366 s each on 16 vCPUs (AMD EPYC, Intel Xeon).", "r²SCAN phonons and stiffness of the unstrained crystal, in VASP (32 atoms): 5,105 s on 32 vCPUs (AMD EPYC)."]}